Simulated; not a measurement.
{"formula": "Y4PS3", "space_group": "I4/mmm", "property": "electric field gradients and quadrupole couplings", "method": {"name": "r²SCAN", "program": "dft", "known_error": "In our tests on 74 crystals, 83 quadrupole couplings of various elements lay typically 10% from the measured ones, and within 25% four times in five, though small ones can be far off."}, "notes": ["The gradients are for atoms at rest. Vzz is the tensor's principal value of largest size. A coupling is the size of eQVzz/h, for the isotope's tabulated quadrupole moment Q (Stone, IAEA, INDC(NDS)-0833, 2021). A site's number counts its element's sites in the structure's order."], "caution": "Some of these results are doubtful; see the notes after them.", "structure": {"cell": {"a": 5.563, "c": 11.145}, "sites": [["Y", "4c", 0, 0.5, 0], ["Y", "4e", 0, 0, 0.2441], ["P", "2a", 0, 0, 0], ["S", "2b", 0, 0, 0.5], ["S", "4d", 0, 0.5, 0.25]], "relaxed_in": "r²SCAN", "starting_structure": "a calculated one from the Alexandria database"}, "values": {"sites": {"Y1": {"Vzz_1e21_V_per_m2": -6.42, "asymmetry": 0.03}, "Y2": {"Vzz_1e21_V_per_m2": -2.91, "asymmetry": 0.0}, "P": {"Vzz_1e21_V_per_m2": -1.03, "asymmetry": 0.0}, "S1": {"Vzz_1e21_V_per_m2": 1.17, "asymmetry": 0.0, "Vzz_axis": "along c (towards a neighbouring Y)", "isotope": "33S", "quadrupole_coupling_size_MHz": 1.97, "highest_NQR_line_MHz": 0.984}, "S2": {"Vzz_1e21_V_per_m2": -0.29, "asymmetry": 0.0, "Vzz_axis": "along c (towards a neighbouring Y)", "isotope": "33S", "quadrupole_coupling_size_MHz": 0.488, "highest_NQR_line_MHz": 0.244}}}, "ground_state": {"method": "r²SCAN", "program": "dft", "energy_above_hull_meV_per_atom": 0, "magnetic_order": "none"}, "notes_on_the_results": {"notes": ["By Löwdin's projections, S1's p orbital along the axis of Vzz holds 1.59 electrons, and the two across it 1.59 each on average; S2's p orbital along the axis of Vzz holds 1.58 electrons, and the two across it 1.58 each on average. These counts move charge from anions to cations, so they compare only between sites with like neighbours, and to about 0.03 electron. In our tests an imbalance of under 0.2 electron followed the gradient poorly.", "At Y1, Y2 and P, a coarser mesh of k-points may change the gradient by up to a quarter, or by 0.04 × 10²¹ V/m² where it is small."]}, "run_times": {"this_property": ["r²SCAN single point with electric field gradients (8 atoms, 2,304 k-points): 11 s on 16 vCPUs (AMD EPYC).", "r²SCAN single point with electric field gradients (8 atoms, 1,024 k-points): 13 s on 4 vCPUs (AMD EPYC).", "r²SCAN single point (8 atoms, 600 k-points): 16 s on 4 vCPUs (AMD EPYC).", "Together these used 4.9 vCPU-minutes."]}}